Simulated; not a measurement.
{"formula": "AgZn2InTe4", "space_group": "I-42m", "property": "point defect", "of": {"defect": "Li on Zn's site"}, "method": {"name": "HSE06 supercell at one k-point, with the atoms held where r²SCAN+rVV10 left them after a search in PBEsol, and corrected for its size", "program": "VASP 6.6.1, with our DFT code for the band gap and the permittivities, and pydefect 0.10.1 for the correction"}, "notes": ["Charges from +1 to −1 were calculated, in a supercell of 48 atoms whose images lie 11.7 Å apart. There, at one mean-value k-point, away from Γ, VASP relaxed eight defect structures with PBEsol, and then, with r²SCAN+rVV10, the best at each charge that the defect held. A relaxation stops, often at its first step in the second functional, once it is predicted to gain under 4 meV more in the first or 8 meV in the second, and that gain is counted. One that runs out of steps may have up to 50 meV left. The size correction (after Kumagai and Oba) uses a static permittivity of 11.1 to 11.4 by axis.", "Only the nearest neighbours are listed, so longer bonds may be left out.", "A shallow level's depth isn't the hybrid's own, since the model takes its mass and permittivity from the study in r²SCAN.", "The remaining notes are on the crystal's structure and ground state.", "r²SCAN+rVV10 puts Cu's and Ag's filled d levels too high, so such a compound's gap is typically 0.6 to 1.1 eV too narrow, and can close.", "With spin–orbit coupling a gap in r²SCAN+rVV10 is usually too narrow, so it needn't be nearer the real one than the gap without."], "values": {"host_band_gap_eV": 1.53, "stable_charges": [0, -1], "transition_levels": [{"charges": "0/-1", "above_valence_band_eV": 0.05, "below_conduction_band_eV": 1.48, "kind": "shallow acceptor"}]}, "structure": {"cell": {"a": 6.259, "c": 12.526}, "sites": [["Ag", "2a", 0, 0, 0], ["Zn", "4d", 0, 0.5, 0.25], ["In", "2b", 0, 0, 0.5], ["Te", "8i", 0.2472, 0.2472, 0.1335]], "relaxed_in": "r²SCAN+rVV10", "starting_structure": "a calculated one from the Materials Project"}, "ground_state": {"method": "r²SCAN+rVV10", "program": "our DFT code", "energy_above_hull_meV_per_atom": 10, "magnetic_order": "none"}, "notes_on_the_results": {"notes": ["VASP then ran HSE06 on two of the defect's structures and on the perfect cell, with the atoms held. Those are the states that were stable in r²SCAN or might become so, and the hybrid hasn't tested any other charge. The valence-band top is the perfect cell's highest level, moved by r²SCAN's step from its k-point to the true top, and the gap of 1.5 eV is HSE06's by our DFT code. These values leave out spin–orbit coupling, which narrows the ground state's gap by 0.24 eV.", "As the Fermi level rises through the gap, the defect's charge goes from 0 to −1. (0/−1) is shallow: no deeper state of its hole was found, and a hydrogen-like model with a calculated band mass of 0.5 free-electron masses binds it by roughly 0.054 eV. No positive state was found to be stable in the gap.", "Counting from the valence-band top, the study from r²SCAN+rVV10's energies, in the same gap, has (0/−1) shallow, about 0.054 eV from the valence-band top by a hydrogen-like model.", "At a charge of −1, it has 4 Te at 2.70 Å, where Zn had 4 Te at 2.65 Å."], "on_the_method": {"known_error": "Only two deep acceptors' levels were checked, which were 0.06 and 0.13 eV deeper than measured."}}, "run_times": {"this_property": ["Our DFT code, r²SCAN single point, 2 runs (8 atoms): 7 s (36 k-points) and 28 s (147 k-points) on 4 vCPUs.", "Our DFT code, r²SCAN single point with band energies, 2 runs (8 atoms, 36 k-points): 11 s (bands at 10 k-points) and 14 s (bands at 39 k-points) on 4 vCPUs (Intel Xeon 6975P-C).", "Our DFT code, HSE06 single point with band energies (8 atoms, 75 k-points, bands at 3 k-points): 88 s on 16 vCPUs (AMD EPYC).", "Our DFT code, r²SCAN single point with band energies (8 atoms, 75 k-points, bands at 4 k-points): 11 s on 4 vCPUs (AMD EPYC).", "Our DFT code, r²SCAN DFPT Γ-point phonons, permittivity and Born charges with their ground state (8 atoms, 5×5×5 k-mesh, 7×7×7 k-mesh for the density and further k-points of its own for the field's response): 1.7 min on 16 vCPUs (AMD EPYC).", "pydefect, finite-size charge corrections, 8 runs: 2 s each on 4 vCPUs (AMD EPYC), summing to 16 s.", "Its runs, timed or not, include those on the perfect crystal, and the semilocal search for the defect's structures."]}}